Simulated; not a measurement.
{"material": "NbIr₃ on CdSe(000-1)", "family": "metallic compounds on III–V and II–VI semiconductors", "design": {"semiconductor": "CdSe", "face": "(000-1)", "contact": "NbIr3"}, "name": "NbIr₃ on CdSe(000-1)", "semiconductor": "CdSe", "semiconductor_face": "(000-1)", "contact": "NbIr3", "contact_structure": "relaxed from COD 1538111", "contact_space_group": "Pm-3m", "spin": "none, so any magnetic order is left out", "terminating_element": null, "segregated_element": null, "method": "Periodic cells of alternating semiconductor and contact, each with two interfaces and its own orientation of the contact, which takes the strain. The learned potential PET-MAD chose each cell's endings and arrangement. Our DFT code then relaxed all but the semiconductor's middle in r²SCAN (PAW, 480 eV). A barrier joins r²SCAN's Fermi level to the bulk's HSE06 band edges through the electrostatic potential in that middle, with spin–orbit coupling in the valence edge. It is the named face's, and the interface energy is the mean of that face's and the opposite one's. The interface energy is against the bulk semiconductor and the strained contact, whose strain energy is the learned potential's, at the chemical potentials given, which are in the middle of any range that is left free, and against the pure element for any added atoms. That with no reservoir has each cell at the potentials that favour it least, of those that the two crystals allow. A relaxation has settled once its forces are under 0.12 eV/Å and the next step promises under 0.03 eV, or once they are under 0.35 eV/Å and two steps have gained under 0.03 eV.", "check_against_measurements": {"summary": "This method failed its comparison with measurements on such contacts. Against 47 published barriers of cleanly laid contacts on III–V crystals, nearly all pure metals and two on an antimony-covered face, it was 0.30 eV off (root mean square), and 0.19 eV too low on average. The difference between two contacts on one crystal was 0.22 eV off, which is worse than the 0.17 eV of predicting none, though the difference between two semiconductors under one metal did beat that. These compounds, the ordered alloys and interface energies are unchecked. So these values are this method's, and aren't known to be a real contact's.", "properties": {}}, "notes": ["on this polar face the barrier is rough, as the potential's slope in the semiconductor's middle is followed in a straight line to the face", "every interface is clean and at 0 K; the search lets the outer 3 to 4 Å of each crystal mix, which for a reactive metal can take up most or all of the contact, as that may be only 11 Å thick", "the search is short and can miss the lowest arrangement, and the barriers have no image lowering or band bending", "the k-mesh is shifted to leave out the zone's centre, so states at a band's very edge aren't sampled; a negative barrier means that the Fermi level lies in the band, and its size is rough", "VASP supplied the band edges' small steps from the k-mesh to the true extrema, and the spin–orbit shift", "the search could add or remove outer atoms, so the element that meets the contact needn't be the one that usually ends this face", "the comparison with measurements above has no II–VI crystal; in a separate one, electron barriers on ZnS, ZnTe and CdTe were nearly 0.4 eV too low"], "caution": "Some of these results are doubtful; see the notes after them.", "electron_barrier_eV": 0.38, "hole_barrier_eV": 1.03, "hse06_band_gap_eV": 1.41, "interface_energy_J_per_m2": 1.62, "interface_energy_with_no_reservoir_J_per_m2": 2.34, "values_are": "means over the cells", "cells_without_a_result": 0, "barrier_standard_error_eV": 0.12, "barrier_standard_error_is": "from these cells' scatter", "chemical_potentials_against_the_elements_eV": {"Cd": -0.76, "Se": -0.76, "Nb": -1.35, "Ir": -0.45}, "cells": [{"contact_face": "(210)", "contact_strains_percent": [-0.3, -3.5], "area_angstrom2": 65.4, "formula": "Cd27Ir46Nb14Se31", "electron_barrier_eV": 0.52, "hole_barrier_eV": 0.9, "interface_energy_J_per_m2": 1.65, "rough_electron_barrier_at_the_opposite_face_eV": -0.26, "k_mesh": [4, 4, 1], "largest_force_eV_per_angstrom": 0.071, "relaxation_settled": true, "thickest_mixed_layer_angstrom": 0.0, "contact_atoms": 60, "contact_atoms_over_3.6_angstrom_from_the_semiconductors": 39, "structure_from_the_learned_potential": {"lattice_angstrom": [[6.519, 3.764, 0.0], [-4.346, 7.528, 0.0], [3.848, -0.527, 39.292]], "species": ["Ir", "Ir", "Nb", "Nb", "Ir", "Ir", "Ir", "Ir", "Ir", "Ir", "Nb", "Nb", "Ir", "Ir", "Ir", "Ir", "Ir", "Se", "Se", "Se", "Se", "Cd", "Cd", "Cd", "Cd", "Se", "Se", "Se", "Se", "Cd", "Cd", "Cd", "Cd", "Se", "Se", "Se", "Se", "Cd", "Cd", "Cd", "Cd", "Se", "Se", "Se", "Se", "Cd", "Cd", "Cd", "Cd", "Se", "Se", "Se", "Se", "Cd", "Cd", "Cd", "Cd", "Se", "Se", "Se", "Se", "Cd", "Cd", "Cd", "Cd", "Se", "Se", "Se", "Se", "Cd", "Cd", "Cd", "Se", "Se", "Se", "Ir", "Ir", "Ir", "Nb", "Nb", "Ir", "Ir", "Ir", "Ir", "Ir", "Ir", "Ir", "Nb", "Ir", "Nb", "Ir", "Ir", "Ir", "Ir", "Nb", "Nb", "Ir", "Ir", "Ir", "Ir", "Ir", "Ir", "Nb", "Nb", "Ir", "Ir", "Ir", "Ir", "Ir", "Ir", "Nb", "Nb", "Ir", "Ir", "Ir", "Ir", "Ir", "Ir"], "cartesian_positions_angstrom": [[3.593, 7.719, -15.931], [0.322, 5.848, -15.892], [4.116, 3.024, -15.856], [0.882, 1.158, -15.854], [2.819, 5.274, -15.053], [-0.426, 3.401, -15.051], [-0.97, 8.103, -15.067], [2.278, 10.012, -15.051], [5.325, 4.723, -14.202], [2.068, 2.838, -14.182], [1.54, 7.545, -14.146], [-1.751, 5.653, -14.145], [0.771, 5.072, -13.382], [4.017, 6.961, -13.36], [0.259, 9.754, -13.31], [-3.001, 7.87, -13.302], [-0.495, 7.331, -12.412], [5.858, 3.828, -11.915], [2.556, 2.049, -11.851], [-1.157, 4.593, -11.763], [2.101, 6.41, -11.743], [0.04, 7.479, -9.728], [-4.375, 7.563, -9.168], [-2.121, 3.923, -9.117], [2.18, 3.636, -9.082], [2.096, 8.785, -8.489], [2.243, 1.115, -8.42], [4.307, 5.097, -8.466], [0.115, 5.091, -8.402], [2.173, 8.782, -5.757], [2.173, 1.255, -5.757], [4.346, 5.018, -5.757], [0.0, 5.018, -5.757], [4.346, 7.528, -4.877], [0.0, 7.528, -4.877], [0.0, 0.0, -4.877], [2.173, 3.764, -4.877], [4.346, 7.528, -2.212], [0.0, 7.528, -2.212], [0.0, 0.0, -2.212], [2.173, 3.764, -2.212], [2.173, 8.782, -1.332], [2.173, 1.255, -1.332], [4.346, 5.018, -1.332], [0.0, 5.018, -1.332], [2.173, 8.782, 1.332], [2.173, 1.255, 1.332], [4.346, 5.018, 1.332], [0.0, 5.018, 1.332], [4.346, 7.528, 2.212], [0.0, 7.528, 2.212], [0.0, 0.0, 2.212], [2.173, 3.764, 2.212], [4.346, 7.528, 4.877], [0.0, 7.528, 4.877], [0.0, 0.0, 4.877], [2.173, 3.764, 4.877], [2.173, 8.782, 5.757], [2.173, 1.255, 5.757], [4.346, 5.018, 5.757], [0.0, 5.018, 5.757], [2.349, 8.735, 8.424], [2.206, 1.288, 8.365], [4.306, 5.146, 8.446], [-0.13, 4.884, 8.427], [-4.327, 7.539, 9.195], [0.046, 7.497, 9.181], [-2.178, 3.756, 9.563], [2.138, 3.755, 9.318], [-0.68, 7.855, 11.583], [0.586, 0.416, 11.695], [2.142, 3.278, 11.933], [4.391, 4.855, 12.23], [2.442, 8.293, 12.916], [-0.434, 4.832, 13.065], [2.282, 1.149, 13.674], [5.45, 3.036, 13.713], [1.713, 5.851, 13.734], [-2.88, 6.346, 14.511], [0.328, 8.13, 14.554], [0.933, 3.389, 14.57], [4.198, 5.236, 14.617], [-0.376, 5.647, 15.422], [0.189, 0.93, 15.428], [2.92, 7.514, 15.436], [3.432, 2.84, 15.483], [1.607, 9.766, 16.241], [2.136, 5.066, 16.279], [-1.671, 7.92, 16.324], [-1.126, 3.189, 16.28], [-2.428, 5.476, 17.148], [0.827, 7.359, 17.163], [1.36, 2.632, 17.191], [4.627, 4.55, 17.201], [0.593, 0.208, 18.068], [3.871, 2.11, 18.072], [0.059, 4.921, 18.076], [3.315, 6.802, 18.057], [-0.705, 2.481, 18.94], [2.559, 4.354, 18.958], [-1.235, 7.175, 18.949], [2.016, 9.054, 18.942], [-2.005, 4.736, 19.835], [1.257, 6.613, 19.845], [1.794, 1.908, 19.83], [5.058, 3.793, 19.839], [-3.306, 6.989, 20.707], [-0.048, 8.87, 20.711], [0.494, 4.163, 20.722], [3.757, 6.048, 20.72], [-0.261, 1.715, 21.63], [2.994, 3.596, 21.626], [-0.81, 6.425, 21.6], [2.449, 8.311, 21.591], [-1.573, 3.987, 22.477], [1.689, 5.871, 22.474], [2.229, 1.158, 22.476], [5.486, 3.043, 22.465]]}, "structure_relaxed_in_r2scan": {"lattice_angstrom": [[6.519, 3.764, 0.0], [-4.346, 7.528, 0.0], [3.838, -0.529, 39.294]], "species": ["Ir", "Ir", "Nb", "Nb", "Ir", "Ir", "Ir", "Ir", "Ir", "Ir", "Nb", "Nb", "Ir", "Ir", "Ir", "Ir", "Ir", "Se", "Se", "Se", "Se", "Cd", "Cd", "Cd", "Cd", "Se", "Se", "Se", "Se", "Cd", "Cd", "Cd", "Cd", "Se", "Se", "Se", "Se", "Cd", "Cd", "Cd", "Cd", "Se", "Se", "Se", "Se", "Cd", "Cd", "Cd", "Cd", "Se", "Se", "Se", "Se", "Cd", "Cd", "Cd", "Cd", "Se", "Se", "Se", "Se", "Cd", "Cd", "Cd", "Cd", "Se", "Se", "Se", "Se", "Cd", "Cd", "Cd", "Se", "Se", "Se", "Ir", "Ir", "Ir", "Nb", "Nb", "Ir", "Ir", "Ir", "Ir", "Ir", "Ir", "Ir", "Nb", "Ir", "Nb", "Ir", "Ir", "Ir", "Ir", "Nb", "Nb", "Ir", "Ir", "Ir", "Ir", "Ir", "Ir", "Nb", "Nb", "Ir", "Ir", "Ir", "Ir", "Ir", "Ir", "Nb", "Nb", "Ir", "Ir", "Ir", "Ir", "Ir", "Ir"], "cartesian_positions_angstrom": [[3.602, 7.735, -15.934], [0.332, 5.864, -15.901], [4.135, 3.045, -15.824], [0.882, 1.167, -15.825], [2.831, 5.292, -15.052], [-0.426, 3.413, -15.052], [-0.96, 8.118, -15.064], [2.294, 10.008, -15.059], [5.338, 4.732, -14.197], [2.078, 2.852, -14.192], [1.54, 7.58, -14.114], [-1.76, 5.688, -14.115], [0.78, 5.075, -13.368], [4.016, 6.986, -13.353], [0.272, 9.772, -13.301], [-3.0, 7.887, -13.298], [-0.471, 7.317, -12.379], [5.884, 3.819, -11.919], [2.594, 2.022, -11.851], [-1.134, 4.594, -11.755], [2.114, 6.403, -11.734], [-0.006, 7.445, -9.676], [-4.409, 7.55, -9.164], [-2.164, 3.89, -9.179], [2.164, 3.616, -9.199], [2.079, 8.77, -8.473], [2.208, 1.114, -8.396], [4.269, 5.079, -8.459], [0.092, 5.032, -8.397], [2.173, 8.782, -5.757], [2.173, 1.255, -5.757], [4.346, 5.018, -5.757], [0.0, 5.018, -5.757], [4.346, 7.528, -4.877], [0.0, 7.528, -4.877], [0.0, 0.0, -4.877], [2.173, 3.764, -4.877], [4.346, 7.528, -2.212], [0.0, 7.528, -2.212], [0.0, 0.0, -2.212], [2.173, 3.764, -2.212], [2.173, 8.782, -1.332], [2.173, 1.255, -1.332], [4.346, 5.018, -1.332], [0.0, 5.018, -1.332], [2.173, 8.782, 1.332], [2.173, 1.255, 1.332], [4.346, 5.018, 1.332], [0.0, 5.018, 1.332], [4.346, 7.528, 2.212], [0.0, 7.528, 2.212], [0.0, 0.0, 2.212], [2.173, 3.764, 2.212], [4.346, 7.528, 4.877], [0.0, 7.528, 4.877], [0.0, 0.0, 4.877], [2.173, 3.764, 4.877], [2.173, 8.782, 5.757], [2.173, 1.255, 5.757], [4.346, 5.018, 5.757], [0.0, 5.018, 5.757], [2.328, 8.726, 8.432], [2.193, 1.274, 8.374], [4.293, 5.141, 8.461], [-0.135, 4.891, 8.431], [-4.349, 7.532, 9.196], [0.028, 7.494, 9.192], [-2.186, 3.754, 9.545], [2.128, 3.747, 9.302], [-0.595, 7.842, 11.654], [0.586, 0.366, 11.711], [2.11, 3.239, 11.93], [4.293, 4.887, 12.251], [2.432, 8.3, 12.926], [-0.434, 4.834, 13.075], [2.251, 1.147, 13.701], [5.462, 3.082, 13.728], [1.726, 5.851, 13.706], [-2.861, 6.331, 14.53], [0.335, 8.132, 14.555], [0.95, 3.407, 14.597], [4.22, 5.259, 14.629], [-0.355, 5.643, 15.431], [0.19, 0.937, 15.462], [2.911, 7.546, 15.435], [3.435, 2.825, 15.479], [1.614, 9.765, 16.276], [2.169, 5.088, 16.253], [-1.665, 7.902, 16.307], [-1.133, 3.188, 16.291], [-2.418, 5.473, 17.143], [0.823, 7.37, 17.171], [1.367, 2.656, 17.215], [4.639, 4.538, 17.236], [0.607, 0.213, 18.068], [3.868, 2.105, 18.067], [0.073, 4.914, 18.09], [3.327, 6.803, 18.074], [-0.7, 2.48, 18.946], [2.566, 4.358, 18.965], [-1.235, 7.179, 18.961], [2.024, 9.054, 18.958], [-2.0, 4.745, 19.854], [1.256, 6.614, 19.863], [1.802, 1.907, 19.838], [5.065, 3.792, 19.839], [-3.306, 6.993, 20.722], [-0.043, 8.879, 20.718], [0.501, 4.16, 20.728], [3.764, 6.051, 20.727], [-0.263, 1.726, 21.657], [2.996, 3.606, 21.647], [-0.809, 6.441, 21.606], [2.451, 8.319, 21.595], [-1.567, 3.986, 22.491], [1.699, 5.867, 22.484], [2.229, 1.164, 22.468], [5.49, 3.05, 22.471]]}}, {"contact_face": "(110)", "contact_strains_percent": [-1.5, -3.5], "area_angstrom2": 81.8, "formula": "Cd34Ir54Nb16Se40", "electron_barrier_eV": 0.48, "hole_barrier_eV": 0.93, "interface_energy_J_per_m2": 1.64, "rough_electron_barrier_at_the_opposite_face_eV": -0.05, "depth_of_the_deepest_atom_whose_bonding_differs_from_the_bulks_angstrom": 3.5, "k_mesh": [4, 4, 1], "largest_force_eV_per_angstrom": 0.03, "relaxation_settled": true, "thickest_mixed_layer_angstrom": 0.1, "contact_atoms": 70, "contact_atoms_over_3.6_angstrom_from_the_semiconductors": 42, "structure_from_the_learned_potential": {"lattice_angstrom": [[6.519, 3.764, 0.0], [-8.692, 7.528, 0.0], [-4.913, 1.084, 38.232]], "species": ["Ir", "Ir", "Ir", "Ir", "Ir", "Ir", "Ir", "Ir", "Ir", "Ir", "Ir", "Nb", "Ir", "Nb", "Nb", "Nb", "Ir", "Ir", "Ir", "Ir", "Ir", "Ir", "Se", "Se", "Se", "Se", "Se", "Se", "Cd", "Cd", "Cd", "Cd", "Cd", "Se", "Se", "Se", "Se", "Se", "Cd", "Cd", "Cd", "Cd", "Cd", "Se", "Se", "Se", "Se", "Se", "Cd", "Cd", "Cd", "Cd", "Cd", "Se", "Se", "Se", "Se", "Se", "Cd", "Cd", "Cd", "Cd", "Cd", "Se", "Se", "Se", "Se", "Se", "Cd", "Cd", "Cd", "Cd", "Cd", "Se", "Se", "Se", "Se", "Se", "Cd", "Cd", "Cd", "Cd", "Cd", "Se", "Se", "Se", "Se", "Se", "Cd", "Cd", "Se", "Se", "Cd", "Cd", "Se", "Se", "Ir", "Ir", "Ir", "Ir", "Ir", "Ir", "Ir", "Ir", "Nb", "Nb", "Ir", "Ir", "Ir", "Nb", "Nb", "Ir", "Ir", "Ir", "Ir", "Ir", "Ir", "Ir", "Ir", "Ir", "Nb", "Nb", "Nb", "Nb", "Ir", "Ir", "Ir", "Ir", "Ir", "Ir", "Ir", "Ir", "Ir", "Ir", "Ir", "Ir", "Nb", "Nb", "Nb", "Nb", "Ir", "Ir", "Ir", "Ir"], "cartesian_positions_angstrom": [[-3.068, 9.985, -16.008], [-1.74, 7.687, -15.988], [-0.376, 5.308, -15.955], [-4.985, 5.774, -15.953], [4.243, 4.831, -15.944], [2.858, 7.209, -15.907], [-6.344, 8.133, -15.908], [0.994, 2.923, -15.892], [1.925, 5.07, -14.565], [-1.344, 3.194, -14.577], [-0.744, 9.8, -14.544], [0.536, 7.42, -14.499], [-4.037, 7.89, -14.558], [-2.66, 5.564, -14.543], [3.315, 2.764, -14.476], [-0.019, 0.833, -14.43], [2.879, 7.196, -13.244], [0.94, 2.958, -13.218], [-0.392, 5.302, -13.208], [-6.328, 8.138, -13.197], [-5.002, 5.814, -13.202], [4.2, 4.9, -13.156], [-2.738, 9.468, -13.164], [0.831, 6.912, -11.817], [-0.573, 1.853, -11.53], [-2.568, 5.285, -11.856], [2.988, 3.092, -11.782], [-6.023, 6.796, -11.171], [-4.296, 7.503, -9.228], [-8.565, 7.599, -9.536], [0.109, 7.635, -9.198], [2.196, 3.797, -9.115], [-2.011, 3.623, -9.528], [2.195, 1.282, -8.354], [-4.152, 4.951, -8.41], [-2.143, 8.856, -8.543], [4.409, 4.979, -8.408], [-0.007, 5.05, -8.472], [2.173, 1.255, -5.757], [-4.346, 5.018, -5.757], [-2.173, 8.782, -5.757], [4.346, 5.018, -5.757], [0.0, 5.018, -5.757], [-4.346, 7.528, -4.877], [-2.173, 3.764, -4.877], [0.0, 7.528, -4.877], [0.0, 0.0, -4.877], [2.173, 3.764, -4.877], [-4.346, 7.528, -2.212], [-2.173, 3.764, -2.212], [0.0, 7.528, -2.212], [0.0, 0.0, -2.212], [2.173, 3.764, -2.212], [2.173, 1.255, -1.332], [-4.346, 5.018, -1.332], [-2.173, 8.782, -1.332], [4.346, 5.018, -1.332], [0.0, 5.018, -1.332], [2.173, 1.255, 1.332], [-4.346, 5.018, 1.332], [-2.173, 8.782, 1.332], [4.346, 5.018, 1.332], [0.0, 5.018, 1.332], [-4.346, 7.528, 2.212], [-2.173, 3.764, 2.212], [0.0, 7.528, 2.212], [0.0, 0.0, 2.212], [2.173, 3.764, 2.212], [-4.346, 7.528, 4.877], [-2.173, 3.764, 4.877], [0.0, 7.528, 4.877], [0.0, 0.0, 4.877], [2.173, 3.764, 4.877], [2.173, 1.255, 5.757], [-4.346, 5.018, 5.757], [-2.173, 8.782, 5.757], [4.346, 5.018, 5.757], [0.0, 5.018, 5.757], [2.125, 1.275, 8.37], [-4.428, 5.012, 8.407], [-2.144, 8.896, 8.426], [4.456, 4.927, 8.374], [0.106, 5.031, 8.521], [0.059, 0.047, 9.365], [-2.214, 3.724, 9.165], [-4.373, 7.542, 9.204], [2.321, 3.721, 9.444], [-0.016, 7.575, 9.477], [-2.888, 3.016, 11.566], [-5.337, 7.967, 11.621], [-2.657, 9.389, 11.912], [0.185, 4.919, 11.934], [2.9, 3.523, 12.111], [0.31, 8.044, 12.129], [-3.092, 6.028, 12.611], [-0.227, 1.471, 12.616], [2.04, 1.216, 13.909], [5.362, 3.088, 13.909], [-5.268, 6.404, 13.912], [-3.884, 4.028, 13.927], [3.999, 5.46, 13.936], [0.641, 3.584, 13.951], [-2.037, 8.255, 13.969], [-0.675, 5.912, 13.979], [2.99, 3.34, 15.175], [0.308, 8.035, 15.217], [1.647, 5.681, 15.274], [-4.343, 8.523, 15.293], [-7.582, 6.604, 15.295], [-3.01, 6.15, 15.326], [-0.253, 1.441, 15.325], [-1.62, 3.806, 15.37], [5.291, 3.097, 16.688], [0.704, 3.565, 16.702], [-2.018, 8.269, 16.707], [-0.661, 5.931, 16.713], [2.059, 1.212, 16.705], [3.936, 5.448, 16.715], [-5.299, 6.39, 16.722], [-3.934, 4.025, 16.733], [-1.61, 3.807, 18.072], [-4.328, 8.506, 18.052], [1.632, 5.679, 18.064], [-7.604, 6.626, 18.046], [-0.258, 1.451, 18.101], [-2.975, 6.153, 18.111], [2.999, 3.33, 18.089], [0.28, 8.034, 18.104], [-3.929, 4.036, 19.509], [2.051, 1.209, 19.489], [-0.668, 5.92, 19.522], [5.314, 3.09, 19.482], [3.947, 5.452, 19.493], [-5.285, 6.388, 19.502], [0.691, 3.569, 19.511], [-2.026, 8.264, 19.514], [-2.984, 6.147, 20.923], [3.024, 3.344, 20.897], [0.284, 8.036, 20.91], [-0.279, 1.439, 20.906], [-1.625, 3.794, 20.919], [-4.334, 8.509, 20.894], [1.653, 5.686, 20.927], [-7.596, 6.621, 20.888]]}, "structure_relaxed_in_r2scan": {"lattice_angstrom": [[6.519, 3.764, 0.0], [-8.692, 7.528, 0.0], [-4.943, 1.097, 38.235]], "species": ["Ir", "Ir", "Ir", "Ir", "Ir", "Ir", "Ir", "Ir", "Ir", "Ir", "Ir", "Nb", "Ir", "Nb", "Nb", "Nb", "Ir", "Ir", "Ir", "Ir", "Ir", "Ir", "Se", "Se", "Se", "Se", "Se", "Se", "Cd", "Cd", "Cd", "Cd", "Cd", "Se", "Se", "Se", "Se", "Se", "Cd", "Cd", "Cd", "Cd", "Cd", "Se", "Se", "Se", "Se", "Se", "Cd", "Cd", "Cd", "Cd", "Cd", "Se", "Se", "Se", "Se", "Se", "Cd", "Cd", "Cd", "Cd", "Cd", "Se", "Se", "Se", "Se", "Se", "Cd", "Cd", "Cd", "Cd", "Cd", "Se", "Se", "Se", "Se", "Se", "Cd", "Cd", "Cd", "Cd", "Cd", "Se", "Se", "Se", "Se", "Se", "Cd", "Cd", "Se", "Se", "Cd", "Cd", "Se", "Se", "Ir", "Ir", "Ir", "Ir", "Ir", "Ir", "Ir", "Ir", "Nb", "Nb", "Ir", "Ir", "Ir", "Nb", "Nb", "Ir", "Ir", "Ir", "Ir", "Ir", "Ir", "Ir", "Ir", "Ir", "Nb", "Nb", "Nb", "Nb", "Ir", "Ir", "Ir", "Ir", "Ir", "Ir", "Ir", "Ir", "Ir", "Ir", "Ir", "Ir", "Nb", "Nb", "Nb", "Nb", "Ir", "Ir", "Ir", "Ir"], "cartesian_positions_angstrom": [[-3.048, 9.966, -15.975], [-1.713, 7.658, -15.975], [-0.356, 5.288, -15.964], [-4.962, 5.753, -15.95], [4.273, 4.809, -15.931], [2.888, 7.185, -15.931], [-6.336, 8.116, -15.919], [1.01, 2.918, -15.919], [1.94, 5.056, -14.571], [-1.317, 3.176, -14.582], [-0.732, 9.762, -14.548], [0.572, 7.419, -14.528], [-4.008, 7.856, -14.554], [-2.653, 5.54, -14.542], [3.289, 2.716, -14.508], [0.057, 0.853, -14.442], [2.926, 7.134, -13.227], [0.94, 2.98, -13.198], [-0.376, 5.321, -13.206], [-6.321, 8.141, -13.157], [-4.972, 5.729, -13.135], [4.224, 4.851, -13.152], [-2.787, 9.563, -13.246], [0.853, 6.953, -11.835], [-0.542, 1.804, -11.548], [-2.559, 5.246, -11.858], [2.948, 3.147, -11.769], [-6.008, 6.783, -11.153], [-4.319, 7.502, -9.213], [-8.567, 7.602, -9.504], [0.096, 7.655, -9.218], [2.176, 3.825, -9.128], [-2.03, 3.619, -9.524], [2.188, 1.312, -8.347], [-4.159, 4.948, -8.396], [-2.161, 8.854, -8.538], [4.406, 4.985, -8.404], [-0.028, 5.071, -8.472], [2.173, 1.255, -5.757], [-4.346, 5.018, -5.757], [-2.173, 8.782, -5.757], [4.346, 5.018, -5.757], [0.0, 5.018, -5.757], [-4.346, 7.528, -4.877], [-2.173, 3.764, -4.877], [0.0, 7.528, -4.877], [0.0, 0.0, -4.877], [2.173, 3.764, -4.877], [-4.346, 7.528, -2.212], [-2.173, 3.764, -2.212], [0.0, 7.528, -2.212], [0.0, 0.0, -2.212], [2.173, 3.764, -2.212], [2.173, 1.255, -1.332], [-4.346, 5.018, -1.332], [-2.173, 8.782, -1.332], [4.346, 5.018, -1.332], [0.0, 5.018, -1.332], [2.173, 1.255, 1.332], [-4.346, 5.018, 1.332], [-2.173, 8.782, 1.332], [4.346, 5.018, 1.332], [0.0, 5.018, 1.332], [-4.346, 7.528, 2.212], [-2.173, 3.764, 2.212], [0.0, 7.528, 2.212], [0.0, 0.0, 2.212], [2.173, 3.764, 2.212], [-4.346, 7.528, 4.877], [-2.173, 3.764, 4.877], [0.0, 7.528, 4.877], [0.0, 0.0, 4.877], [2.173, 3.764, 4.877], [2.173, 1.255, 5.757], [-4.346, 5.018, 5.757], [-2.173, 8.782, 5.757], [4.346, 5.018, 5.757], [0.0, 5.018, 5.757], [2.147, 1.305, 8.368], [-4.434, 5.022, 8.406], [-2.139, 8.916, 8.443], [4.469, 4.934, 8.377], [0.109, 5.034, 8.542], [0.083, 0.073, 9.352], [-2.215, 3.733, 9.145], [-4.365, 7.55, 9.197], [2.337, 3.741, 9.453], [-0.01, 7.582, 9.481], [-2.807, 3.072, 11.582], [-5.334, 7.955, 11.622], [-2.626, 9.386, 11.908], [0.141, 4.878, 11.929], [2.894, 3.506, 12.147], [0.262, 8.004, 12.166], [-3.093, 6.018, 12.644], [-0.235, 1.452, 12.648], [2.046, 1.198, 13.933], [5.353, 3.106, 13.891], [-5.274, 6.392, 13.941], [-3.904, 4.032, 13.95], [3.982, 5.466, 13.953], [0.632, 3.559, 13.94], [-2.072, 8.254, 13.959], [-0.69, 5.891, 13.961], [2.981, 3.334, 15.189], [0.283, 8.017, 15.225], [1.637, 5.673, 15.312], [-4.366, 8.517, 15.322], [-7.592, 6.591, 15.311], [-2.998, 6.155, 15.345], [-0.254, 1.429, 15.334], [-1.631, 3.799, 15.375], [5.291, 3.084, 16.718], [0.685, 3.558, 16.73], [-2.033, 8.266, 16.728], [-0.67, 5.912, 16.74], [2.041, 1.204, 16.746], [3.938, 5.439, 16.739], [-5.299, 6.38, 16.746], [-3.944, 4.022, 16.747], [-1.625, 3.795, 18.075], [-4.341, 8.497, 18.068], [1.631, 5.67, 18.083], [-7.61, 6.621, 18.064], [-0.269, 1.443, 18.12], [-2.98, 6.15, 18.122], [2.993, 3.324, 18.092], [0.266, 8.024, 18.099], [-3.937, 4.028, 19.515], [2.037, 1.204, 19.502], [-0.675, 5.913, 19.53], [5.303, 3.085, 19.496], [3.937, 5.443, 19.503], [-5.292, 6.375, 19.508], [0.679, 3.559, 19.523], [-2.032, 8.256, 19.526], [-2.984, 6.145, 20.932], [3.007, 3.326, 20.915], [0.269, 8.028, 20.917], [-0.279, 1.433, 20.937], [-1.636, 3.788, 20.939], [-4.346, 8.5, 20.907], [1.639, 5.679, 20.956], [-7.606, 6.617, 20.904]]}}, {"contact_face": "(100)", "contact_strains_percent": [-2.5, -3.5], "area_angstrom2": 114.5, "formula": "Cd48Ir79Nb32Se54", "electron_barrier_eV": 0.15, "hole_barrier_eV": 1.26, "interface_energy_J_per_m2": 1.57, "rough_electron_barrier_at_the_opposite_face_eV": -0.78, "depth_of_the_deepest_atom_whose_bonding_differs_from_the_bulks_angstrom": 3.4, "k_mesh": [4, 2, 1], "largest_force_eV_per_angstrom": 0.097, "relaxation_settled": true, "thickest_mixed_layer_angstrom": 0.0, "contact_atoms": 111, "contact_atoms_over_3.6_angstrom_from_the_semiconductors": 80, "structure_from_the_learned_potential": {"lattice_angstrom": [[6.519, 3.764, 0.0], [-10.865, 11.292, 0.0], [6.669, -3.508, 39.785]], "species": ["Ir", "Ir", "Ir", "Ir", "Ir", "Ir", "Ir", "Ir", "Ir", "Ir", "Ir", "Ir", "Ir", "Ir", "Ir", "Ir", "Nb", "Ir", "Ir", "Nb", "Nb", "Nb", "Ir", "Ir", "Ir", "Ir", "Nb", "Nb", "Ir", "Nb", "Nb", "Se", "Se", "Se", "Se", "Se", "Se", "Se", "Se", "Cd", "Cd", "Cd", "Cd", "Cd", "Cd", "Cd", "Se", "Se", "Se", "Se", "Se", "Se", "Se", "Cd", "Cd", "Cd", "Cd", "Cd", "Cd", "Cd", "Se", "Se", "Se", "Se", "Se", "Se", "Se", "Cd", "Cd", "Cd", "Cd", "Cd", "Cd", "Cd", "Se", "Se", "Se", "Se", "Se", "Se", "Se", "Cd", "Cd", "Cd", "Cd", "Cd", "Cd", "Cd", "Se", "Se", "Se", "Se", "Se", "Se", "Se", "Cd", "Cd", "Cd", "Cd", "Cd", "Cd", "Cd", "Se", "Se", "Se", "Se", "Se", "Se", "Se", "Cd", "Cd", "Cd", "Cd", "Cd", "Cd", "Cd", "Se", "Se", "Se", "Se", "Se", "Se", "Se", "Cd", "Cd", "Cd", "Cd", "Cd", "Cd", "Se", "Se", "Se", "Se", "Ir", "Ir", "Nb", "Nb", "Ir", "Nb", "Ir", "Nb", "Nb", "Nb", "Ir", "Ir", "Nb", "Ir", "Nb", "Ir", "Ir", "Ir", "Ir", "Ir", "Ir", "Ir", "Ir", "Ir", "Ir", "Ir", "Ir", "Ir", "Ir", "Ir", "Ir", "Ir", "Nb", "Nb", "Nb", "Nb", "Nb", "Nb", "Nb", "Nb", "Ir", "Ir", "Ir", "Ir", "Ir", "Ir", "Ir", "Ir", "Ir", "Ir", "Ir", "Ir", "Ir", "Ir", "Ir", "Ir", "Ir", "Ir", "Ir", "Ir", "Ir", "Ir", "Ir", "Ir", "Nb", "Nb", "Nb", "Nb", "Nb", "Nb", "Nb", "Nb", "Ir", "Ir", "Ir", "Ir", "Ir", "Ir", "Ir", "Ir"], "cartesian_positions_angstrom": [[-2.78, 5.251, -15.737], [-4.688, 8.554, -15.696], [-3.304, 13.705, -15.658], [-0.884, 1.941, -15.642], [-6.586, 11.833, -15.653], [-5.366, 5.941, -15.668], [-2.088, 7.831, -15.665], [4.97, 3.119, -15.645], [-1.412, 10.404, -15.655], [-3.988, 11.12, -15.653], [3.08, 6.442, -15.623], [-7.258, 9.234, -15.646], [-0.215, 4.526, -15.613], [1.704, 1.266, -15.592], [0.482, 7.113, -15.603], [2.4, 3.852, -15.571], [-4.957, 12.749, -13.76], [-3.718, 6.884, -13.768], [0.075, 0.233, -13.74], [-8.195, 10.928, -13.744], [-6.272, 7.56, -13.738], [-3.041, 9.442, -13.737], [1.43, 5.48, -13.719], [-2.351, 12.047, -13.725], [-0.451, 8.712, -13.715], [-5.626, 10.168, -13.709], [-1.255, 6.026, -13.708], [2.251, 8.1, -13.705], [3.329, 2.27, -13.658], [0.598, 2.904, -13.664], [4.161, 5.256, -13.509], [-2.173, 3.948, -12.214], [2.444, 3.909, -11.98], [0.433, 7.136, -11.968], [-3.264, 13.627, -11.961], [-6.56, 11.807, -11.908], [-1.437, 10.454, -11.913], [-4.566, 8.336, -11.885], [-0.438, 1.458, -11.662], [-2.171, 3.743, -9.51], [-10.887, 11.312, -9.332], [-2.138, 11.236, -9.249], [-4.356, 7.557, -9.23], [2.2, 3.782, -9.178], [0.088, 7.481, -9.161], [-6.5, 11.352, -9.156], [2.157, 1.265, -8.447], [-6.536, 8.822, -8.461], [-4.287, 12.568, -8.466], [-4.276, 5.038, -8.498], [-2.125, 8.728, -8.454], [4.341, 5.076, -8.43], [-0.034, 4.961, -8.478], [2.173, 1.255, -5.757], [-6.519, 8.782, -5.757], [-4.346, 12.546, -5.757], [-4.346, 5.018, -5.757], [-2.173, 8.782, -5.757], [4.346, 5.018, -5.757], [0.0, 5.018, -5.757], [-6.519, 11.292, -4.877], [-4.346, 7.528, -4.877], [-2.173, 11.292, -4.877], [-2.173, 3.764, -4.877], [0.0, 7.528, -4.877], [0.0, 0.0, -4.877], [2.173, 3.764, -4.877], [-6.519, 11.292, -2.212], [-4.346, 7.528, -2.212], [-2.173, 11.292, -2.212], [-2.173, 3.764, -2.212], [0.0, 7.528, -2.212], [0.0, 0.0, -2.212], [2.173, 3.764, -2.212], [2.173, 1.255, -1.332], [-6.519, 8.782, -1.332], [-4.346, 12.546, -1.332], [-4.346, 5.018, -1.332], [-2.173, 8.782, -1.332], [4.346, 5.018, -1.332], [0.0, 5.018, -1.332], [2.173, 1.255, 1.332], [-6.519, 8.782, 1.332], [-4.346, 12.546, 1.332], [-4.346, 5.018, 1.332], [-2.173, 8.782, 1.332], [4.346, 5.018, 1.332], [0.0, 5.018, 1.332], [-6.519, 11.292, 2.212], [-4.346, 7.528, 2.212], [-2.173, 11.292, 2.212], [-2.173, 3.764, 2.212], [0.0, 7.528, 2.212], [0.0, 0.0, 2.212], [2.173, 3.764, 2.212], [-6.519, 11.292, 4.877], [-4.346, 7.528, 4.877], [-2.173, 11.292, 4.877], [-2.173, 3.764, 4.877], [0.0, 7.528, 4.877], [0.0, 0.0, 4.877], [2.173, 3.764, 4.877], [2.173, 1.255, 5.757], [-6.519, 8.782, 5.757], [-4.346, 12.546, 5.757], [-4.346, 5.018, 5.757], [-2.173, 8.782, 5.757], [4.346, 5.018, 5.757], [0.0, 5.018, 5.757], [2.146, 1.288, 8.364], [-6.505, 8.71, 8.354], [-4.329, 12.562, 8.375], [-4.213, 4.921, 8.389], [-2.213, 8.751, 8.423], [4.322, 5.083, 8.46], [-0.07, 4.924, 8.433], [-6.515, 11.263, 9.18], [-2.143, 3.736, 9.459], [-2.189, 11.304, 9.305], [-4.304, 15.019, 9.322], [0.017, 7.585, 9.281], [-4.39, 7.457, 9.346], [2.131, 3.722, 9.419], [0.09, 8.652, 11.668], [-6.372, 11.202, 11.723], [-5.462, 7.704, 11.761], [1.759, 2.53, 11.785], [-9.919, 10.974, 11.8], [-1.825, 12.071, 11.797], [-2.746, 9.06, 12.351], [4.556, 4.256, 12.383], [-0.578, 5.619, 12.379], [2.727, 7.572, 12.391], [-0.878, 9.97, 14.084], [-2.765, 13.276, 14.118], [-8.546, 12.082, 14.143], [-6.688, 8.854, 14.144], [-0.295, 1.463, 14.146], [-4.802, 5.552, 14.149], [1.038, 6.669, 14.154], [-5.328, 13.861, 14.178], [-3.523, 10.751, 14.179], [0.403, 4.008, 14.178], [2.962, 3.364, 14.182], [-2.216, 4.78, 14.17], [-1.568, 7.38, 14.181], [-4.14, 8.102, 14.187], [3.645, 5.931, 14.205], [-6.03, 11.376, 14.256], [-0.582, 5.716, 16.066], [-1.817, 11.611, 16.082], [-5.775, 7.15, 16.078], [2.661, 7.624, 16.074], [0.082, 8.32, 16.076], [1.328, 2.405, 16.107], [-1.266, 3.132, 16.102], [-10.228, 11.129, 16.122], [1.995, 5.025, 16.108], [-3.165, 6.44, 16.108], [-2.489, 9.046, 16.115], [4.595, 4.297, 16.141], [-7.662, 10.425, 16.162], [-5.065, 9.729, 16.17], [-6.965, 13.026, 16.178], [-4.382, 12.319, 16.198], [-6.699, 8.786, 18.162], [-8.6, 12.076, 18.163], [0.366, 4.082, 18.147], [-1.535, 7.384, 18.14], [-3.433, 10.663, 18.168], [-5.336, 13.967, 18.17], [3.621, 5.972, 18.143], [-4.804, 5.494, 18.143], [-0.858, 9.965, 18.119], [-2.758, 13.25, 18.151], [-0.315, 1.498, 18.126], [-2.22, 4.791, 18.112], [-4.119, 8.068, 18.125], [-6.02, 11.372, 18.16], [2.938, 3.383, 18.131], [1.035, 6.674, 18.108], [-1.807, 11.608, 20.139], [-10.23, 11.143, 20.128], [-1.268, 3.147, 20.109], [-3.17, 6.436, 20.118], [-5.067, 9.726, 20.14], [-6.971, 13.022, 20.138], [1.988, 5.032, 20.113], [0.091, 8.322, 20.12], [-5.747, 7.141, 20.135], [-7.648, 10.43, 20.152], [1.314, 2.439, 20.125], [-0.59, 5.734, 20.12], [-2.488, 9.022, 20.137], [-4.385, 12.311, 20.154], [4.572, 4.321, 20.13], [2.67, 7.616, 20.117], [-6.709, 8.768, 22.116], [-8.615, 12.075, 22.095], [0.362, 4.091, 22.082], [-1.545, 7.371, 22.09], [-3.413, 10.685, 22.134], [-5.325, 13.974, 22.091], [3.623, 5.966, 22.081], [-4.798, 5.52, 22.113], [-0.865, 9.951, 22.147], [-2.758, 13.26, 22.157], [-0.321, 1.502, 22.12], [-2.218, 4.782, 22.118], [-4.114, 8.095, 22.139], [-6.015, 11.364, 22.159], [2.937, 3.384, 22.117], [1.035, 6.688, 22.12]]}, "structure_relaxed_in_r2scan": {"lattice_angstrom": [[6.519, 3.764, 0.0], [-10.865, 11.292, 0.0], [6.596, -3.419, 39.813]], "species": ["Ir", "Ir", "Ir", "Ir", "Ir", "Ir", "Ir", "Ir", "Ir", "Ir", "Ir", "Ir", "Ir", "Ir", "Ir", "Ir", "Nb", "Ir", "Ir", "Nb", "Nb", "Nb", "Ir", "Ir", "Ir", "Ir", "Nb", "Nb", "Ir", "Nb", "Nb", "Se", "Se", "Se", "Se", "Se", "Se", "Se", "Se", "Cd", "Cd", "Cd", "Cd", "Cd", "Cd", "Cd", "Se", "Se", "Se", "Se", "Se", "Se", "Se", "Cd", "Cd", "Cd", "Cd", "Cd", "Cd", "Cd", "Se", "Se", "Se", "Se", "Se", "Se", "Se", "Cd", "Cd", "Cd", "Cd", "Cd", "Cd", "Cd", "Se", "Se", "Se", "Se", "Se", "Se", "Se", "Cd", "Cd", "Cd", "Cd", "Cd", "Cd", "Cd", "Se", "Se", "Se", "Se", "Se", "Se", "Se", "Cd", "Cd", "Cd", "Cd", "Cd", "Cd", "Cd", "Se", "Se", "Se", "Se", "Se", "Se", "Se", "Cd", "Cd", "Cd", "Cd", "Cd", "Cd", "Cd", "Se", "Se", "Se", "Se", "Se", "Se", "Se", "Cd", "Cd", "Cd", "Cd", "Cd", "Cd", "Se", "Se", "Se", "Se", "Ir", "Ir", "Nb", "Nb", "Ir", "Nb", "Ir", "Nb", "Nb", "Nb", "Ir", "Ir", "Nb", "Ir", "Nb", "Ir", "Ir", "Ir", "Ir", "Ir", "Ir", "Ir", "Ir", "Ir", "Ir", "Ir", "Ir", "Ir", "Ir", "Ir", "Ir", "Ir", "Nb", "Nb", "Nb", "Nb", "Nb", "Nb", "Nb", "Nb", "Ir", "Ir", "Ir", "Ir", "Ir", "Ir", "Ir", "Ir", "Ir", "Ir", "Ir", "Ir", "Ir", "Ir", "Ir", "Ir", "Ir", "Ir", "Ir", "Ir", "Ir", "Ir", "Ir", "Ir", "Nb", "Nb", "Nb", "Nb", "Nb", "Nb", "Nb", "Nb", "Ir", "Ir", "Ir", "Ir", "Ir", "Ir", "Ir", "Ir"], "cartesian_positions_angstrom": [[-2.702, 5.159, -15.679], [-4.602, 8.447, -15.614], [-3.241, 13.62, -15.621], [-0.795, 1.857, -15.667], [-6.502, 11.744, -15.63], [-5.273, 5.852, -15.604], [-2.017, 7.732, -15.603], [5.032, 3.046, -15.603], [-1.336, 10.319, -15.634], [-3.918, 11.032, -15.601], [3.168, 6.349, -15.59], [-7.179, 9.148, -15.604], [-0.149, 4.435, -15.591], [1.783, 1.166, -15.608], [0.569, 7.023, -15.655], [2.459, 3.751, -15.612], [-4.894, 12.68, -13.708], [-3.65, 6.806, -13.682], [0.158, 0.208, -13.688], [-8.116, 10.82, -13.715], [-6.261, 7.459, -13.672], [-2.911, 9.391, -13.673], [1.505, 5.396, -13.671], [-2.3, 11.992, -13.677], [-0.347, 8.611, -13.721], [-5.538, 10.074, -13.666], [-1.119, 5.973, -13.72], [2.324, 7.966, -13.714], [3.385, 2.144, -13.663], [0.705, 2.816, -13.727], [4.145, 4.808, -13.721], [-2.664, 5.115, -11.822], [2.448, 3.771, -11.944], [0.54, 7.076, -11.941], [-3.253, 13.665, -11.897], [-6.501, 11.735, -11.876], [-1.433, 10.474, -11.79], [-4.568, 8.392, -11.888], [-0.701, 1.71, -11.795], [-2.25, 3.805, -9.423], [-10.928, 11.416, -9.519], [-2.233, 11.342, -9.327], [-4.381, 7.566, -9.212], [2.172, 3.784, -9.19], [-0.024, 7.491, -9.231], [-6.513, 11.364, -9.136], [2.11, 1.265, -8.442], [-6.569, 8.835, -8.425], [-4.345, 12.674, -8.44], [-4.41, 5.056, -8.422], [-2.181, 8.794, -8.433], [4.315, 5.095, -8.425], [-0.053, 4.978, -8.444], [2.173, 1.255, -5.757], [-6.519, 8.782, -5.757], [-4.346, 12.546, -5.757], [-4.346, 5.018, -5.757], [-2.173, 8.782, -5.757], [4.346, 5.018, -5.757], [0.0, 5.018, -5.757], [-6.519, 11.292, -4.877], [-4.346, 7.528, -4.877], [-2.173, 11.292, -4.877], [-2.173, 3.764, -4.877], [0.0, 7.528, -4.877], [0.0, 0.0, -4.877], [2.173, 3.764, -4.877], [-6.519, 11.292, -2.212], [-4.346, 7.528, -2.212], [-2.173, 11.292, -2.212], [-2.173, 3.764, -2.212], [0.0, 7.528, -2.212], [0.0, 0.0, -2.212], [2.173, 3.764, -2.212], [2.173, 1.255, -1.332], [-6.519, 8.782, -1.332], [-4.346, 12.546, -1.332], [-4.346, 5.018, -1.332], [-2.173, 8.782, -1.332], [4.346, 5.018, -1.332], [0.0, 5.018, -1.332], [2.173, 1.255, 1.332], [-6.519, 8.782, 1.332], [-4.346, 12.546, 1.332], [-4.346, 5.018, 1.332], [-2.173, 8.782, 1.332], [4.346, 5.018, 1.332], [0.0, 5.018, 1.332], [-6.519, 11.292, 2.212], [-4.346, 7.528, 2.212], [-2.173, 11.292, 2.212], [-2.173, 3.764, 2.212], [0.0, 7.528, 2.212], [0.0, 0.0, 2.212], [2.173, 3.764, 2.212], [-6.519, 11.292, 4.877], [-4.346, 7.528, 4.877], [-2.173, 11.292, 4.877], [-2.173, 3.764, 4.877], [0.0, 7.528, 4.877], [0.0, 0.0, 4.877], [2.173, 3.764, 4.877], [2.173, 1.255, 5.757], [-6.519, 8.782, 5.757], [-4.346, 12.546, 5.757], [-4.346, 5.018, 5.757], [-2.173, 8.782, 5.757], [4.346, 5.018, 5.757], [0.0, 5.018, 5.757], [2.14, 1.266, 8.388], [-6.518, 8.718, 8.38], [-4.346, 12.548, 8.394], [-4.23, 4.928, 8.418], [-2.219, 8.765, 8.45], [4.335, 5.068, 8.482], [-0.059, 4.949, 8.471], [-6.52, 11.26, 9.174], [-2.144, 3.735, 9.425], [-2.203, 11.304, 9.302], [-4.326, 15.006, 9.302], [0.008, 7.595, 9.305], [-4.391, 7.462, 9.335], [2.153, 3.726, 9.383], [0.111, 8.637, 11.728], [-6.654, 10.994, 11.775], [-5.466, 7.775, 11.766], [1.989, 2.498, 11.756], [-9.856, 11.059, 11.786], [-1.807, 12.091, 11.813], [-2.71, 9.057, 12.405], [4.591, 4.293, 12.442], [-0.576, 5.614, 12.419], [2.742, 7.621, 12.419], [-0.878, 9.96, 14.131], [-2.768, 13.284, 14.198], [-8.557, 12.106, 14.086], [-6.688, 8.864, 14.109], [-0.312, 1.474, 14.232], [-4.808, 5.572, 14.182], [1.045, 6.669, 14.196], [-5.302, 13.846, 14.186], [-3.537, 10.789, 14.192], [0.422, 3.978, 14.19], [2.978, 3.385, 14.237], [-2.207, 4.782, 14.22], [-1.561, 7.368, 14.23], [-4.128, 8.106, 14.229], [3.64, 5.952, 14.249], [-6.025, 11.391, 14.323], [-0.574, 5.722, 16.123], [-1.811, 11.614, 16.127], [-5.77, 7.152, 16.11], [2.666, 7.627, 16.133], [0.087, 8.324, 16.121], [1.332, 2.422, 16.153], [-1.259, 3.137, 16.151], [-10.229, 11.138, 16.177], [1.999, 5.028, 16.151], [-3.162, 6.447, 16.142], [-2.478, 9.044, 16.147], [4.589, 4.312, 16.196], [-7.654, 10.437, 16.228], [-5.058, 9.729, 16.207], [-6.962, 13.036, 16.217], [-4.38, 12.324, 16.233], [-6.7, 8.792, 18.172], [-8.595, 12.079, 18.182], [0.368, 4.084, 18.191], [-1.533, 7.384, 18.169], [-3.431, 10.671, 18.184], [-5.335, 13.971, 18.191], [3.629, 5.969, 18.176], [-4.801, 5.502, 18.182], [-0.851, 9.966, 18.167], [-2.754, 13.256, 18.195], [-0.307, 1.506, 18.189], [-2.216, 4.796, 18.165], [-4.114, 8.075, 18.169], [-6.016, 11.375, 18.212], [2.938, 3.389, 18.19], [1.045, 6.678, 18.164], [-1.802, 11.608, 20.177], [-10.227, 11.148, 20.182], [-1.266, 3.151, 20.163], [-3.162, 6.438, 20.155], [-5.065, 9.728, 20.176], [-6.969, 13.027, 20.182], [1.994, 5.034, 20.165], [0.096, 8.321, 20.158], [-5.74, 7.14, 20.186], [-7.644, 10.435, 20.192], [1.315, 2.448, 20.189], [-0.586, 5.736, 20.176], [-2.482, 9.02, 20.18], [-4.384, 12.316, 20.188], [4.574, 4.329, 20.184], [2.672, 7.62, 20.177], [-6.704, 8.78, 22.147], [-8.61, 12.084, 22.146], [0.372, 4.089, 22.148], [-1.538, 7.378, 22.148], [-3.422, 10.676, 22.143], [-5.329, 13.978, 22.144], [3.623, 5.967, 22.152], [-4.79, 5.5, 22.145], [-0.851, 9.958, 22.182], [-2.754, 13.258, 22.177], [-0.317, 1.508, 22.177], [-2.212, 4.792, 22.175], [-4.11, 8.077, 22.171], [-6.016, 11.379, 22.205], [2.942, 3.395, 22.17], [1.046, 6.675, 22.18]]}}], "notes_on_the_results": {"notes": ["in cells 1, 2 and 3 the two interfaces together are rich in the semiconductor's anions, as the search could choose among a face's endings and add atoms; a real contact with fewer to draw on could have another barrier", "at electron barriers under 0.16 eV the Fermi level is inside r²SCAN's own conduction band, whose electrons may hold the barrier up", "the search could add or remove atoms at the chemical potentials given, as if from a reservoir, and the interface energy includes what that gained; had the two crystals been their only source, with pure elements left over, the same cells would give 2.34 J/m², or less if those elements reacted in turn", "the calculated gap is 0.2 to 0.4 eV narrower than the measured one"]}, "run_times": ["structure search with the learned potential PET-MAD, 3 runs (118 to 213 atoms): 710 to 1,616 s each on 16 vCPUs (AMD EPYC).", "r²SCAN relaxation in our DFT code, 2 runs (118 to 144 atoms): 281 to 501 s each on 16 vCPUs (AMD EPYC).", "r²SCAN single point in our DFT code (118 atoms): 1,146 s on 16 vCPUs (AMD EPYC).", "r²SCAN single point in our DFT code, 2 runs (144 to 213 atoms): 222 to 291 s each on 60 vCPUs (AMD EPYC).", "r²SCAN relaxation in our DFT code (213 atoms): 1,473 s on 60 vCPUs (AMD EPYC)."]}